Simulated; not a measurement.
{"formula": "SmYS2Cl2", "space_group": "Pmm2", "property": "effective masses", "method": {"name": "r²SCAN+rVV10 without spin–orbit coupling or phonons, as the bare bands' conductivity masses, averaged over each edge's carriers at 300 K", "program": "Our DFT code and BoltzTraP2 26.3.1", "known_error": "We have no test with 4f electrons in the core, and in our tests against HSE06 with spin–orbit coupling, r²SCAN's mean masses were 8% off for the electrons of 12 semiconductors and 13% off for the holes of nine, which were mostly too light."}, "notes": ["The layers lie in the ab plane.", "A carrier's mass is the harmonic mean over directions.", "The distance to the next band is the least at one k-point, among the states within 0.1 eV of the edge.", "Real 4f levels, which are left out, can lie within the gap, and then take the place of a band edge.", "Values are capped at 50 mₑ. A heavier mass is only rough, and the interpolation's noise can make it far too light.", "Coordinates of k are in the reciprocal axes of the conventional cell.", "The remaining notes are on the crystal's structure and ground state.", "Sm is calculated as trivalent, with its 4f electrons held in the core, so their moment and levels are left out. Its PAW file is pslibrary's, regenerated with an added f projector that was set by agreement with VASP.", "Sm's empty 4f level may really lie below the conduction band, and narrow the gap.", "The gap in r²SCAN+rVV10 is usually too narrow, unless a real 4f level lies inside it."], "caution": "The crystal's structure or ground state is in some doubt; see the notes after the results.", "structure": {"cell": {"a": 4.069, "b": 5.377, "c": 7.427}, "sites": [["Sm", "1a", 0, 0, 0], ["Y", "1d", 0.5, 0.5, 0.3239], ["S", "1b", 0, 0.5, 0.0755], ["S", "1c", 0.5, 0, 0.2598], ["Cl", "1b", 0, 0.5, 0.5583], ["Cl", "1c", 0.5, 0, 0.7574]], "relaxed_in": "r²SCAN+rVV10", "starting_structure": "a calculated one from the Open Quantum Materials Database"}, "values": {"electron_mass_mₑ": 0.96, "electron_masses_by_direction_mₑ": {"along a": 0.73, "along c": 0.89, "along b": 1.6}, "electron_mass_within_layers_mₑ": 1.0, "electron_density_of_states_mass_mₑ": 1.3, "effective_density_of_conduction_states_at_300_K_per_cm3": 3.9e+19, "conduction_bottom_at": "Γ", "distance_to_the_next_conduction_band_eV": 0.19, "hole_mass_mₑ": 0.55, "hole_masses_by_direction_mₑ": {"along b": 0.21, "along a": 1.2, "along c": "over 50"}, "hole_mass_within_layers_mₑ": 0.36, "hole_density_of_states_mass_mₑ": 1.8, "effective_density_of_valence_states_at_300_K_per_cm3": 6.2e+19, "valence_top_at": "zone-boundary point k = (0, 0, 0.5)", "distance_to_the_next_valence_band_eV": 0.15}, "ground_state": {"method": "r²SCAN+rVV10", "program": "our DFT code", "energy_above_hull_meV_per_atom": 47, "magnetic_order_without_4f_moments": "none"}, "notes_on_the_results": {"notes": ["The valence band comes within 0.02 eV of its top at Γ too.", "Holes, whose edge lies at the zone-boundary point k = (0, 0, 0.5): 0.21 mₑ along b, 1.20 along a and 540 along c, with a harmonic mean of 0.55. Within the layers the mass runs from 0.21 mₑ along b to 1.20 along a, with a harmonic mean of 0.36. Their band comes within 0.02 eV of that edge at Γ, where the gap counts as direct. Their density-of-states mass, with all bands and valleys, is 1.83 mₑ. At the edge's own wavevector, the next band lies 0.19 eV lower. Among the states within 0.1 eV of the edge, that vertical distance falls to about 0.15 eV.", "The remaining notes are on the crystal's structure and ground state.", "The crystal's relaxation moved far from the starting structure."]}, "run_times": {"this_property": ["Our DFT code, r²SCAN+rVV10 single point with band energies (6 atoms, 72 k-points, bands at 69 k-points): 13 s on 4 vCPUs (Intel Xeon).", "Our DFT code, r²SCAN+rVV10 single point with band energies, 5 runs (6 atoms, 72 k-points): from 7 s (bands at 254 k-points) to 33 s (bands at 320 k-points) on 16 vCPUs (Intel Xeon), summing to 73 s.", "BoltzTraP2, band interpolation and Boltzmann transport (6 atoms, 4 bands, 827 irreducible k-points): 28 s on 4 vCPUs (AMD EPYC).", "Together these used 22 vCPU-minutes."]}}